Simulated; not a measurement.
{"series": "one dangling bond's passivants (at H166, a dangling bond on N, backed by three Ga) in a stack of Al₂O₃ on Al₀.₂₅Ga₀.₇₅N(0001), by the passivant", "what_changes": "the passivant", "about": "These values are gathered from the members' own records, and the series may have further members that aren't given here. A pair of members is compared in the methods that have both. The methods disagree on it if two put it in opposite orders, each by more than any stated margin, and it's otherwise too close to tell if one is within that margin. Signs are counted likewise. A percentage is null where the mean size is within the margin. Agreement between methods doesn't show that they're right.", "quantities": [{"quantity": "the binding energy against the free atoms or radicals, in eV, with the Fermi level at mid-gap in Al₀.₂₅Ga₀.₇₅N", "methods_and_checks": ["Plane-wave PAW DFT, with waves that fade out about a cutoff of 510 eV and end at 561, the one k-point (¼, ¼, ¼) and 0.01 eV of Gaussian smearing. The meta-GGA r²SCAN and the screened hybrid HSE06 each relaxed all the atoms, at a fixed lattice. The learned potential PET-MAD proposed the forms. Each defect is in its lowest held charge, and a group such as OH is whole unless a note says otherwise. A layer's band edges are calculated apart, in the same functional on a k-mesh, and lined up by the potential at its inner atoms. They are the bulk material's, and lack a thin layer's confinement, though a monolayer's are those of the lone sheet. A crystal's have r²SCAN's shift from spin–orbit coupling, which nothing else has, and a glass's lie in the tails of its bands. Against 10 measured activation energies of H₂'s reaction with dangling bonds and of the H's loss, with zero-point terms, HSE06 was 0.35 eV off on average (16% of their size). That missed our marks, but beat predicting no change between like cases. The others' mean misses were: HISS 0.36 eV (17%), r²SCAN 0.39 eV (18%). At the Si and Ge of a channel, its barriers counted from H₂ in the gas were on average 0.33 eV too low (21%), and its energies to free an H atom 0.48 eV too high (18%). Some of the measured barriers count from H₂ dissolved in the oxide, which could move that first error by 0.1 eV (6%) either way. Those are all in Si, SiGe, SiC or SiO₂, and no other material's, passivant's or step's energy was checked. r²SCAN's anharmonic X–H stretches were on average 2.6% from 12 measured ones, some of them on free surfaces. That failed our check, as it did no better between like cases than predicting no change. Against 10 measured levels of dangling bonds at Si and SiC under SiO₂, HSE06 was 0.58 eV off on average (28% of the gap). That failed our check, as it did no better between like cases than predicting no change. On Si its +1/0 levels were on average 0.31 eV too low (28%), and its 0/−1 levels 0.13 eV too high (12%). On SiC those of a C adatom over a second-layer C, which may not be the measured centre, were 2.01 eV too high (62%). On the hollow site, which was tried afterwards, its +1/0 level was 0.43 eV too low (13%), and its 0/−1 level 0.92 eV too high (28%). Against 46 measured levels of main-group defects in bulk crystals, placed in the middle of such stacks' channels, HSE06 gave a value for 43, and was 0.13 eV off on average (7% of the gap). That missed our marks, but beat predicting no change between like cases. Against 24 measured levels of transition metals placed likewise, HSE06 was 0.18 eV off on average (13% of the gap). That passed our check. Against 9 measured levels in insulators, which are less surely assigned, HSE06 gave a value for 7, and was 0.54 eV off on average (8% of the insulator's calculated gap), mostly too low. That missed our marks, but beat predicting no change between like cases. Against 36 measured valence offsets at insulators, HSE06 was 0.73 eV off on average (36% of their size), mostly too low. That missed our marks, but beat predicting no change between like cases. HSE06's isotropic hyperfine couplings were a median of 22% from 9 measured ones. That missed our marks, but beat predicting no change between like cases. For Al₂O₃ on Al₀.₂₅Ga₀.₇₅N(0001), the HSE06 barrier for holes from Al₀.₂₅Ga₀.₇₅N into amorphous Al₂O₃, at its (0001) face, is 0.77 eV (77%) under the median of 2 laboratories' measurements. For Al₂O₃ on Al₀.₂₅Ga₀.₇₅N(0001), the HSE06 barrier for electrons from Al₀.₂₅Ga₀.₇₅N into amorphous Al₂O₃, at its (0001) face, is 0.64 eV (30%) under one laboratory's measurement. On Al₂O₃ on Al₀.₂₅Ga₀.₇₅N(0001): The disorder of so small a cell leaves a built-in field of about 0.6 V/nm in the film, in HSE06, which shifts its levels with depth. The Al₂O₃ has partly ordered, following the crystal, with its O in five planes, so it is no true glass, though its band edges are taken as the glass's."], "members": [{"member": "F", "note": "At mid-gap HSE06 has the charge −1 when bare, and −1 with the passivant. The stack was built round an H atom at this site, so a larger passivant may have less room than one that was there as the insulator grew. In HSE06's charge −1 the passivant has left the defect's own atoms, and bonds to Al188 and Al223. In HSE06's charge −2 the passivant has left the defect's own atoms, and bonds to Al188 and Al223. With the passivant: In HSE06's charge −1 and −2 every held start rebonded, so that the defect left the site at which it was made, or spread into the glass. A level to a charge that stayed includes that rearrangement, which needn't be undone when the carrier returns.", "HSE06": 2.87, "HISS": 3.11, "r²SCAN": 3.27}, {"member": "H", "note": "At mid-gap HSE06 has the charge −1 when bare, and 0 with the passivant.", "HSE06": 4.49, "HISS": 4.52, "r²SCAN": 4.31}], "agreement": {"margin": 0.05, "all methods": {"on_each_member's_sign": {"agree": 2, "disagree": 0}, "on_each_pair's_order": {"agree": 1, "disagree": 0}}, "HISS against HSE06": {"on_each_member's_sign": {"agree": 2, "disagree": 0}, "on_each_pair's_order": {"agree": 1, "disagree": 0}, "mean_difference": 0.135, "mean_absolute_difference_as_percent_of_the_mean_size": 3.7, "mean_absolute_difference_in_changes_between_members_as_percent_of_their_mean_size": 13.0}, "r²SCAN against HSE06": {"on_each_member's_sign": {"agree": 2, "disagree": 0}, "on_each_pair's_order": {"agree": 1, "disagree": 0}, "mean_difference": 0.11, "mean_absolute_difference_as_percent_of_the_mean_size": 7.9, "mean_absolute_difference_in_changes_between_members_as_percent_of_their_mean_size": 35.8}}}, {"quantity": "the energy that passivation takes up, in eV, with atoms exchanged with their elements and the Fermi level at mid-gap in Al₀.₂₅Ga₀.₇₅N", "methods_and_checks": ["Plane-wave PAW DFT, with waves that fade out about a cutoff of 510 eV and end at 561, the one k-point (¼, ¼, ¼) and 0.01 eV of Gaussian smearing. The meta-GGA r²SCAN and the screened hybrid HSE06 each relaxed all the atoms, at a fixed lattice. The learned potential PET-MAD proposed the forms. Each defect is in its lowest held charge, and a group such as OH is whole unless a note says otherwise. A layer's band edges are calculated apart, in the same functional on a k-mesh, and lined up by the potential at its inner atoms. They are the bulk material's, and lack a thin layer's confinement, though a monolayer's are those of the lone sheet. A crystal's have r²SCAN's shift from spin–orbit coupling, which nothing else has, and a glass's lie in the tails of its bands. Against 10 measured activation energies of H₂'s reaction with dangling bonds and of the H's loss, with zero-point terms, HSE06 was 0.35 eV off on average (16% of their size). That missed our marks, but beat predicting no change between like cases. The others' mean misses were: HISS 0.36 eV (17%), r²SCAN 0.39 eV (18%). At the Si and Ge of a channel, its barriers counted from H₂ in the gas were on average 0.33 eV too low (21%), and its energies to free an H atom 0.48 eV too high (18%). Some of the measured barriers count from H₂ dissolved in the oxide, which could move that first error by 0.1 eV (6%) either way. Those are all in Si, SiGe, SiC or SiO₂, and no other material's, passivant's or step's energy was checked. r²SCAN's anharmonic X–H stretches were on average 2.6% from 12 measured ones, some of them on free surfaces. That failed our check, as it did no better between like cases than predicting no change. Against 10 measured levels of dangling bonds at Si and SiC under SiO₂, HSE06 was 0.58 eV off on average (28% of the gap). That failed our check, as it did no better between like cases than predicting no change. On Si its +1/0 levels were on average 0.31 eV too low (28%), and its 0/−1 levels 0.13 eV too high (12%). On SiC those of a C adatom over a second-layer C, which may not be the measured centre, were 2.01 eV too high (62%). On the hollow site, which was tried afterwards, its +1/0 level was 0.43 eV too low (13%), and its 0/−1 level 0.92 eV too high (28%). Against 46 measured levels of main-group defects in bulk crystals, placed in the middle of such stacks' channels, HSE06 gave a value for 43, and was 0.13 eV off on average (7% of the gap). That missed our marks, but beat predicting no change between like cases. Against 24 measured levels of transition metals placed likewise, HSE06 was 0.18 eV off on average (13% of the gap). That passed our check. Against 9 measured levels in insulators, which are less surely assigned, HSE06 gave a value for 7, and was 0.54 eV off on average (8% of the insulator's calculated gap), mostly too low. That missed our marks, but beat predicting no change between like cases. Against 36 measured valence offsets at insulators, HSE06 was 0.73 eV off on average (36% of their size), mostly too low. That missed our marks, but beat predicting no change between like cases. HSE06's isotropic hyperfine couplings were a median of 22% from 9 measured ones. That missed our marks, but beat predicting no change between like cases. For Al₂O₃ on Al₀.₂₅Ga₀.₇₅N(0001), the HSE06 barrier for holes from Al₀.₂₅Ga₀.₇₅N into amorphous Al₂O₃, at its (0001) face, is 0.77 eV (77%) under the median of 2 laboratories' measurements. For Al₂O₃ on Al₀.₂₅Ga₀.₇₅N(0001), the HSE06 barrier for electrons from Al₀.₂₅Ga₀.₇₅N into amorphous Al₂O₃, at its (0001) face, is 0.64 eV (30%) under one laboratory's measurement. On Al₂O₃ on Al₀.₂₅Ga₀.₇₅N(0001): The disorder of so small a cell leaves a built-in field of about 0.6 V/nm in the film, in HSE06, which shifts its levels with depth. The Al₂O₃ has partly ordered, following the crystal, with its O in five planes, so it is no true glass, though its band edges are taken as the glass's."], "members": [{"member": "F", "note": "At mid-gap HSE06 has the charge −1 when bare, and −1 with the passivant. The stack was built round an H atom at this site, so a larger passivant may have less room than one that was there as the insulator grew. In HSE06's charge −1 the passivant has left the defect's own atoms, and bonds to Al188 and Al223. In HSE06's charge −2 the passivant has left the defect's own atoms, and bonds to Al188 and Al223. With the passivant: In HSE06's charge −1 and −2 every held start rebonded, so that the defect left the site at which it was made, or spread into the glass. A level to a charge that stayed includes that rearrangement, which needn't be undone when the carrier returns.", "HSE06": -2.09, "HISS": -2.46, "r²SCAN": -2.41}, {"member": "H", "note": "At mid-gap HSE06 has the charge −1 when bare, and 0 with the passivant.", "HSE06": -2.22, "HISS": -2.26, "r²SCAN": -1.98}, {"member": "O in place of the N", "note": "At mid-gap HSE06 has the charge −1 when bare, and 0 with the passivant.", "HSE06": -4.09, "HISS": -4.17, "r²SCAN": -3.9}, {"member": "S in place of the N", "note": "At mid-gap HSE06 has the charge −1 when bare, and 0 with the passivant.", "HSE06": -1.94, "HISS": -2.02, "r²SCAN": -1.65}, {"member": "Se in place of the N", "note": "At mid-gap HSE06 has the charge −1 when bare, and 0 with the passivant.", "HSE06": -1.36, "HISS": -1.43, "r²SCAN": -1.04}], "agreement": {"margin": 0.05, "all methods": {"on_each_member's_sign": {"agree": 5, "disagree": 0}, "on_each_pair's_order": {"agree": 9, "disagree": 1}}, "HISS against HSE06": {"on_each_member's_sign": {"agree": 5, "disagree": 0}, "on_each_pair's_order": {"agree": 9, "disagree": 1}, "mean_difference": -0.128, "mean_absolute_difference_as_percent_of_the_mean_size": 5.5, "mean_absolute_difference_in_changes_between_members_as_percent_of_their_mean_size": 11.7}, "r²SCAN against HSE06": {"on_each_member's_sign": {"agree": 5, "disagree": 0}, "on_each_pair's_order": {"agree": 9, "disagree": 1}, "mean_difference": 0.144, "mean_absolute_difference_as_percent_of_the_mean_size": 11.6, "mean_absolute_difference_in_changes_between_members_as_percent_of_their_mean_size": 24.0}}}]}